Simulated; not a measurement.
{"title": "A matched pair for the selective deposition of HfO₂: HfCl₄, with SiMe₃(NMe₂) as the inhibitor, on TiC(100) and on SiO₂", "precursor": "HfCl₄ [hafnium tetrachloride]", "inhibitor": "SiMe₃(NMe₂) [(dimethylamino)trimethylsilane]", "co-reactant": "H₂O [water]", "series": ["Selective deposition: HfCl₄ [hafnium tetrachloride], after SiMe₃(NMe₂) [(dimethylamino)trimethylsilane], on two surfaces. The first is each member in turn, and the second is amorphous SiO₂ with 4.1 OH per nm²"], "method": "Plane-wave PAW DFT, on periodic slabs. Learned potentials quenched any glass and proposed the poses and paths, and r²SCAN+rVV10 refined the lowest, so it gives the structures, bond lengths and charges. The other functionals' energies are single points on those structures, with hybrids only where the slab has a gap. A lower pose or path may exist, and only a few sorts of first reaction were searched. On a layer those were up to three sorts at what is left of the surface, and one attack on the inhibitor.", "known_errors": "Such calculations failed our test of whether they predict a measured selectivity. A kinetic rule, which we fixed beforehand, turned their energies into a call of growth on one surface, on the other, or with no selectivity. It was right for 22 of 50 published cases (44%), where always saying “no selectivity” is right for 25. Of the 25 selective cases it got 6 and had 3 backwards, and it called 9 of the other 25 selective. Where all the functionals agreed it was right for 19 of 38. On 24 further cases it got 11, as does that same guess. This tests the slabs, the energies and that rule together, and says nothing of any one energy's accuracy. The simpler comparisons of rates that are given here weren't tested themselves, and neither they nor the methods' agreement should be read as a forecast of whether or where a film grows. Each surface is one small, ideal patch, which is taken to stay as it is. A rate is that of the most reactive site that was found, however scarce, so a face with few such sites can seem as reactive as one with many. Steps, grain boundaries, dirt, later reactions, the precursor's decomposition in the gas and the growth of nuclei are left out, so a ratio of first steps' rates isn't a film's selectivity. This method's transition states missed our check against measurements: r²SCAN+rVV10 put 18 of 19, mostly of small molecules on silicon and metals, lower against the gas than experiments do, and was off by 0.38 eV on average (76% of their mean size, or 3.7 decades in a rate at 250 °C), and rev-vdW-DF2 by 0.30 eV (59%). A second check judged r²SCAN+rVV10's mean errors by pass marks that we fixed beforehand. Its measurements are mostly of small molecules, and its desorptions mostly of weakly bound ones, near 200 K. The 55 free-energy barriers to desorption from metals were 22% off, mostly too high, which passes, but is no better than guessing one value for all (rev-vdW-DF2 was 30% off, mostly too low, and misses). Without Au and Ag r²SCAN+rVV10's error is 32%, which would miss. The 31 on bare oxides and graphite were 18% off, which passes (rev-vdW-DF2 was 29% off, and misses). The 20 prefactors of desorption were 1.5 decades off, mostly too high, which only just passes, but is no better than guessing one value for all. The 16 free-energy barriers to a first reaction on metals were 26% off, mostly too low, which misses (rev-vdW-DF2 was 26% off, mostly too low, and misses). The 14 free-energy barriers to a layer's decomposition on metals were 51% off, mostly too high, which misses, and is no better than guessing one value for all (rev-vdW-DF2 was 50% off, and misses). The worst was four times too high, in a perfect layer that left its fragments no free site, and 3 more layers gave no value. The 10 chances that a precursor reacts at a collision were 4.2 decades off, too high in 8, which misses, and is no better than guessing one value for all (rev-vdW-DF2 was 4.0 decades off, too high in 8, and misses). About half of those references are our estimates from the dose that saturates a face, whereas the calculation is for its best site. The 12 chances that H₂ or CH₄ reacts at a collision with a metal were 1.6 decades off, too high in 12, which passes (rev-vdW-DF2 was 1.0 decades off, too high in 10, and passes). The 43 full layers' densities were 27% off, which misses. On metals the outcome was right for 42 of 43 molecules that react on heating, and 18 of 27 that leave whole, which misses. Another 5 of its slowest cases hadn't ended. No rate was checked for a precursor of Mo, Ru or Hf, on a native oxide, or for any precursor on a layer. The SiO₂ slab isn't in its lowest form. The values here count from the slab as it was prepared, unless they say otherwise.", "definitions": "Energies are electronic ones, in eV, with no zero-point term. A binding energy, a top and a reaction energy count from the surface and the molecule apart, and are negative where they lie lower. A reaction's top is its highest saddle, or what stands in for one, and its products may lie higher still. Its barrier is that top above the whole molecule's bound state, as it's given. No barrier was searched between that state and the gas or a path's start, so the desorption barrier is taken as the binding's size. A reaction's values are those of the site where its path was followed, and its product may lie lower at another. A table of the fastest reaction's rates takes each method's own fastest at each temperature. But on a layer each reaction's way in from the gas was followed too, and gives the top where it's the harder step. A layer's loss counts from the intact layer, with any co-reactant apart. It's that of one of the better-held molecules, so a weaker one may go sooner, and the last ones later. A method that has no value for it is given r²SCAN+rVV10's in the fates. Those and the uptakes are a freshly dosed layer's, before any co-reactant. A star marks what is bound to the surface, and ·H a molecule or ligand that has taken up a hydrogen.", "rates": {"about": "Rates are by transition-state theory, from each named method's energies on r²SCAN+rVV10's structures, with a value for each temperature. The spread is the range of the methods' logarithms. rev-vdW-DF2 and optB88-vdW are close kin, so their agreement shows little. Gases are ideal, with their translation, rigid rotation, symmetry number and spin. Calculated vibrations are r²SCAN+rVV10's harmonic ones, of the whole molecule and of the surface's light atoms that it engages. A small imaginary one counts as real, and any under 50 cm⁻¹ is raised to that. Vibrations from the clean face are r²SCAN+rVV10's harmonic ones for the same sort of state without the inhibitor, so they leave out any entropy that crowding takes. Estimated vibrations come from a rule of ours, which turns a gas's rigid motions into soft vibrations and is fitted to calculated ones, so their prefactors are only typical ones. On 919 calculated states, most of them outside that fit, it misses the free energy's thermal part by 12% on average (about 13-fold in a rate at 280 °C), and by far more with bulky ligands, so it's shifted to match a like calculated state where there is one. Every site is taken to cover 0.2 nm², to match the calculated one, to ignore its neighbours and to trap each molecule that strikes it while it's empty. Desorption follows from that by detailed balance. “At once” marks a constant over kT/h, about 10¹³ s⁻¹, where this theory fails and no spread is given. A reaction's rate is how fast an unreacted site is converted for good, if that were its only reaction. A product can fall back until its by-product leaves, or until a further step uses it up, which is assumed to take a second. Only the time that a site spends unreacted is counted, so a rate can exceed that step's. A layer's group that leaves as a molecule counts as lost only once it's in the gas. The rate includes the wait for a molecule, so it can't exceed the collisions, and methods that all reach that limit may still differ on the barrier. Tunnelling, other conformers and a weakly bound molecule's free gliding are left out, so the spread isn't the whole error. These are single steps on an ideal face, and not rates of growth.", "celsius": [150, 250, 350], "pressures_Pa": {"precursor": 10, "inhibitor": 100, "co-reactant": 100}}, "surfaces": {"TiC(100)": {"is": "bare TiC(100)", "work_function_eV": {"r²SCAN+rVV10": 4.5}}, "SiO₂": {"is": "amorphous SiO₂ with 4.1 OH per nm²", "note": "This is one patch of 1.5 nm² of one glass, whose sites differ from each other and from other patches'. It has strained small rings, and hollows about 5 Å deep.", "slab's_band_edges_from_the_vacuum_eV": {"r²SCAN+rVV10": {"highest_filled": -8.15, "lowest_empty": -1.93}, "HSE06-D3(BJ)": {"highest_filled": -9.09, "lowest_empty": -1.75}}}}, "precursor_on_the_clean_surfaces": {"TiC(100)": {"cell": "1.21 nm², 104 atoms before the gas, 3×3 k-points and 510 eV", "whole_molecule": {"held_by": "1 bond between its Hf and the face's C and 4 bonds between its Cl and the face's Ti", "shortest_distances_Å": {"its Hf to the face's C": 2.09, "its Cl to the face's Ti": 2.65}, "its_most_stretched_bond": "Hf–Cl, by 6%", "bader_charge_of_the_bound_molecule_e": -0.47, "binding_energy_eV": {"r²SCAN+rVV10": -2.83, "rev-vdW-DF2": -2.57, "optB88-vdW": -2.68, "spread": "0.26 eV (9%)"}, "vibrations": "calculated", "desorption": {"log10_prefactor_per_second_at_250_C": 18.3, "log10_rate_constant_per_second": {"r²SCAN+rVV10": [-14.1, -3.7], "rev-vdW-DF2": [-10.9, -5.3, -1.5], "optB88-vdW": [-12.3, -6.4, -2.5]}}}, "fastest_reaction_by_r²SCAN+rVV10_at_250_C": {"equation": "HfCl₄ → HfCl₃* + Cl*", "doubts": ["Some of these results are doubtful; see the notes after them."], "sort": "scission of its Hf–Cl bond", "lengths_at_its_top_Å": {"Hf–Cl, parting": 3.99}, "bader_charge_of_the_gas's_atoms_at_its_end_e": -0.38, "barrier_eV": {"r²SCAN+rVV10": 1.75, "rev-vdW-DF2": 1.62, "optB88-vdW": 1.6, "spread": "0.15 eV (9%)"}, "top_eV": {"r²SCAN+rVV10": -1.09, "rev-vdW-DF2": -0.94, "optB88-vdW": -1.09, "spread": "0.15 eV (14%)"}, "reaction_energy_eV": {"r²SCAN+rVV10": -1.21, "rev-vdW-DF2": -1.04, "optB88-vdW": -1.2, "spread": "0.17 eV (14%)"}, "vibrations": "calculated", "notes_on_the_results": {"doubts": ["By r²SCAN+rVV10 at 250 °C its product mostly falls back, so its rate rests on the assumed further step, and would be higher if that is quicker."]}}, "log10_rate_of_the_fastest_reaction_per_site_per_second": {"r²SCAN+rVV10": [-17.7, -14.1, -11.6], "rev-vdW-DF2": [-16.6, -13.1, -10.8], "optB88-vdW": [-16.1, -12.7, -10.5], "spread": [1.6, 1.4, 1.1]}}, "SiO₂": {"cell": "1.45 nm², 101 atoms before the gas, 1×1 k-points and 540 eV", "whole_molecule": {"held_by": "2 bonds between its Hf and the face's O and 2 hydrogen bonds between its Cl and the face's H", "shortest_distances_Å": {"its Hf to the face's O": 2.32, "its Cl to the face's H": 2.36}, "its_most_stretched_bond": "Hf–Cl, by 6%", "bader_charge_of_the_bound_molecule_e": -0.04, "binding_energy_eV": {"r²SCAN+rVV10": -1.32, "rev-vdW-DF2": -1.03, "optB88-vdW": -1.28, "HSE06-D3(BJ)": -1.36, "ωB97M-V": -1.44, "spread": "0.41 eV (31%)"}, "vibrations": "calculated", "desorption": {"log10_prefactor_per_second_at_250_C": 17.4, "log10_rate_constant_per_second": {"r²SCAN+rVV10": [3.0, 5.7, 7.6], "rev-vdW-DF2": [6.4, 8.5, 9.9], "optB88-vdW": [3.5, 6.2, 8.0], "HSE06-D3(BJ)": [2.5, 5.4, 7.3], "ωB97M-V": [1.6, 4.6, 6.7], "spread": [4.8, 3.9, 3.2]}}}, "fastest_reaction_by_r²SCAN+rVV10_at_250_C": {"equation": "O–H* + HfCl₄ → O–HfCl₃* + HCl", "sort": "exchange of its Cl with the face's O–H", "lengths_at_its_top_Å": {"O–H, parting": 1.39, "H–Cl, forming": 1.43, "Hf–O, forming": 2.1}, "barrier_eV": {"r²SCAN+rVV10": 0.59, "rev-vdW-DF2": 0.57, "optB88-vdW": 0.59, "HSE06-D3(BJ)": 0.63, "ωB97M-V": 0.72, "spread": "0.15 eV (25%)"}, "top_eV": {"r²SCAN+rVV10": -0.73, "rev-vdW-DF2": -0.47, "optB88-vdW": -0.69, "HSE06-D3(BJ)": -0.73, "ωB97M-V": -0.72, "spread": "0.26 eV (36%)"}, "reaction_energy_with_the_by_product_in_the_gas_eV": {"r²SCAN+rVV10": -0.56, "rev-vdW-DF2": -0.43, "optB88-vdW": -0.59, "HSE06-D3(BJ)": -0.66, "ωB97M-V": -0.67, "spread": "0.24 eV (43%)"}, "desorption_barrier_of_the_by_product_eV": {"r²SCAN+rVV10": 0.5, "rev-vdW-DF2": 0.4, "optB88-vdW": 0.49, "HSE06-D3(BJ)": 0.43, "ωB97M-V": 0.49, "spread": "0.10 eV (20%)"}, "vibrations": "calculated", "log10_prefactor_per_second_at_250_C": 12.5}, "log10_rate_of_the_fastest_reaction_per_site_per_second": {"r²SCAN+rVV10": [4.2, 4.1, 4.0], "rev-vdW-DF2": [4.1, 3.7, 3.1], "optB88-vdW": [4.2, 4.1, 4.0], "HSE06-D3(BJ)": [4.2, 4.1, 4.0], "ωB97M-V": [4.1, 4.1, 4.0], "spread": [0.1, 0.4, 0.9]}}}, "inhibitor_on_the_clean_surfaces": {"TiC(100)": {"cell": "1.21 nm², 104 atoms before the gas, 3×3 k-points and 510 eV", "whole_molecule": {"held_by": "1 bond between its N and the face's Ti", "shortest_distances_Å": {"its N to the face's Ti": 2.55}, "its_most_stretched_bond": "Si–N, by 4%", "bader_charge_of_the_bound_molecule_e": -0.07, "binding_energy_eV": {"r²SCAN+rVV10": -1.09, "rev-vdW-DF2": -0.95, "optB88-vdW": -1.1, "spread": "0.15 eV (14%)"}, "vibrations": "calculated", "desorption": {"log10_prefactor_per_second_at_250_C": 19.1, "log10_rate_constant_per_second": {"r²SCAN+rVV10": [7.3, 9.6, 11.1], "rev-vdW-DF2": [9.0, 11.0, 12.2], "optB88-vdW": [7.2, 11.0]}}}, "fastest_reaction_by_r²SCAN+rVV10_at_250_C": {"equation": "SiMe₃(NMe₂) → SiMe₃* + NMe₂*", "doubts": ["Some of these results are doubtful; see the notes after them."], "sort": "scission of its Si–NMe₂ bond", "lengths_at_its_top_Å": {"Si–N, parting": 2.0}, "bader_charge_of_the_gas's_atoms_at_its_end_e": 0.24, "barrier_eV": {"r²SCAN+rVV10": 1.42, "rev-vdW-DF2": 1.39, "optB88-vdW": 1.46, "spread": "0.07 eV (5%)"}, "top_eV": {"r²SCAN+rVV10": 0.33, "rev-vdW-DF2": 0.44, "optB88-vdW": 0.36, "spread": "0.11 eV (33%)"}, "reaction_energy_eV": {"r²SCAN+rVV10": -1.1, "rev-vdW-DF2": -0.93, "optB88-vdW": -0.94, "spread": "0.17 eV (15%)"}, "vibrations": "calculated", "log10_prefactor_per_second_at_250_C": 10.8, "notes_on_the_results": {"doubts": ["Its reaction energy is that of a lower form of the product, to which no way was calculated."]}}, "log10_rate_of_the_fastest_reaction_per_site_per_second": {"r²SCAN+rVV10": [-8.1, -7.2, -6.9], "rev-vdW-DF2": [-9.4, -8.2, -8.2], "optB88-vdW": [-8.4, -7.5, -8.1], "spread": [1.3, 1.0, 1.3]}, "other_reactions": [{"equation": "SiMe₃(NMe₂) → C₅H₁₄NSi* + H*, by C–H scission", "r²SCAN+rVV10": {"top_eV": -0.02, "reaction_energy_eV": -0.18}, "notes_on_the_results": {"doubts": ["At 250 °C its product mostly falls back."]}}]}, "SiO₂": {"cell": "1.45 nm², 101 atoms before the gas, 1×1 k-points and 540 eV", "whole_molecule": {"held_by": "1 hydrogen bond between its N and the face's H", "shortest_distances_Å": {"its N to the face's H": 1.61}, "its_most_stretched_bond": "Si–N, by 3%", "bader_charge_of_the_bound_molecule_e": 0.12, "binding_energy_eV": {"r²SCAN+rVV10": -1.08, "rev-vdW-DF2": -1.06, "optB88-vdW": -1.3, "HSE06-D3(BJ)": -1.18, "ωB97M-V": -1.06, "spread": "0.24 eV (22%)"}, "vibrations": "calculated", "desorption": {"log10_prefactor_per_second_at_250_C": 18.4, "log10_rate_constant_per_second": {"r²SCAN+rVV10": [6.5, 8.8, 10.3], "rev-vdW-DF2": [9.0, 10.5], "optB88-vdW": [4.0, 6.7, 8.6], "HSE06-D3(BJ)": [5.4, 9.6], "ωB97M-V": [6.9, 9.1, 10.6]}}}, "fastest_reaction_by_r²SCAN+rVV10_at_250_C": {"equation": "O–H* + SiMe₃(NMe₂) → O–SiMe₃* + HNMe₂", "doubts": ["Some of these results are doubtful; see the notes after them."], "sort": "exchange of its NMe₂ with the face's O–H", "lengths_at_its_top_Å": {"O–H, parting": 2.16, "H–N, forming": 1.02, "Si–O, forming": 1.93}, "barrier_eV": {"r²SCAN+rVV10": 0.45, "rev-vdW-DF2": 0.48, "optB88-vdW": 0.43, "HSE06-D3(BJ)": 0.54, "ωB97M-V": 0.38, "spread": "0.16 eV (36%)"}, "top_eV": {"r²SCAN+rVV10": -0.64, "rev-vdW-DF2": -0.59, "optB88-vdW": -0.87, "HSE06-D3(BJ)": -0.64, "ωB97M-V": -0.68, "spread": "0.28 eV (44%)"}, "reaction_energy_with_the_by_product_in_the_gas_eV": {"r²SCAN+rVV10": -0.99, "rev-vdW-DF2": -0.92, "optB88-vdW": -1.02, "HSE06-D3(BJ)": -1.01, "ωB97M-V": -1.0, "spread": "0.10 eV (10%)"}, "desorption_barrier_of_the_by_product_eV": {"r²SCAN+rVV10": 0.51, "rev-vdW-DF2": 0.47, "optB88-vdW": 0.66, "HSE06-D3(BJ)": 0.54, "ωB97M-V": 0.54, "spread": "0.19 eV (37%)"}, "vibrations": "calculated", "log10_prefactor_per_second_at_250_C": 12.1, "notes_on_the_results": {"doubts": ["An approximate top stands in for its transition state, so its rate is rough.", "Its top is a saddle that a separate search of ours found, and wasn't converged again here."]}}, "log10_rate_of_the_fastest_reaction_per_site_per_second": {"r²SCAN+rVV10": [4.4, 3.3, 2.6], "rev-vdW-DF2": [3.8, 2.8, 2.2], "optB88-vdW": [5.2, 5.1, 4.4], "HSE06-D3(BJ)": [4.1, 3.3, 2.6], "ωB97M-V": [4.8, 3.7, 2.9], "spread": [1.4, 2.3, 2.2]}}}, "inhibitor_layers": {"TiC(100)": {"no_layer": "No layer was built, since by r²SCAN+rVV10 the whole molecule leaves within a second even at 100 °C, and no reaction that was found would leave a lasting product within an hour at 1 kPa and up to 400 °C."}, "SiO₂": {"form": "a layer of SiC₃H₉ from SiMe₃(NMe₂), held by Si–O bonds, in place of some of the face's H (SiMe₃(NMe₂) + H* → SiC₃H₉* + C₂H₇N)", "molecules_in_the_cell": 4, "molecules_per_nm2": 2.8, "height_Å": 3.1, "bonds_to_the_face": {"Si–O": {"for_each_molecule": 1.0, "mean_Å": 1.67}}, "share_of_the_face_hidden_from_above": 0.79, "widest_opening_from_above_Å": 3.2, "widest_opening_with_one_missing_Å": 5.1, "face's_protons_left_in_the_cell": {"O–H": 2}, "energy_of_adding_the_first_eV": {"r²SCAN+rVV10": -1.06, "rev-vdW-DF2": -0.97, "optB88-vdW": -1.11, "HSE06-D3(BJ)": -1.12, "ωB97M-V": -1.06, "spread": "0.15 eV (14%)"}, "loss_by_heat": {"equation": "C₃H₉OSi* + H* → C₃H₁₀OSi", "doubts": ["Some of these results are doubtful; see the notes after them."], "top_eV": {"r²SCAN+rVV10": 1.49, "rev-vdW-DF2": 1.39, "optB88-vdW": 1.46, "HSE06-D3(BJ)": 1.59, "ωB97M-V": 1.52, "spread": "0.20 eV (13%)"}, "reaction_energy_with_the_by_product_in_the_gas_eV": {"r²SCAN+rVV10": 2.16, "rev-vdW-DF2": 1.95, "optB88-vdW": 2.21, "HSE06-D3(BJ)": 2.31, "ωB97M-V": 2.17, "spread": "0.36 eV (17%)"}, "vibrations": "calculated and estimated", "log10_rate_per_molecule_per_second": {"r²SCAN+rVV10": [-5.6, -1.4, 1.1], "rev-vdW-DF2": [-3.7, -0.4, 1.9], "optB88-vdW": [-6.0, -1.5, 1.2], "HSE06-D3(BJ)": [-7.2, -2.5, 0.2], "ωB97M-V": [-5.7, -1.7, 0.8], "spread": [3.5, 2.1, 1.7]}, "notes_on_the_results": {"doubts": ["Its top has no imaginary vibration among the atoms that were moved, so it's very flat, or needs more of the face to move.", "A path with a saddle 0.28 eV lower was passed over, for its poorer product or its other stages.", "The step C₃H₉OSi* + H* → C₃H₁₀OSi uses up a cell's 2 remaining acidic H, so by itself it can take at most 2 of its 4 molecules, and only thins the layer.", "The layer is crowded, in that its weakest molecule gains 0.4 eV less than a lone one in r²SCAN+rVV10. Any one molecule's loss can relieve that, so a fast loss may only thin the layer."]}}, "loss_by_H₂O": {"equation": "C₃H₉Si* + H₂O → C₃H₁₀OSi + H*", "doubts": ["Some of these results are doubtful; see the notes after them."], "top_eV": {"rev-vdW-DF2": 1.15, "ωB97M-V": 1.22}, "reaction_energy_with_the_by_product_in_the_gas_eV": {"rev-vdW-DF2": 0.29, "optB88-vdW": 0.51, "HSE06-D3(BJ)": 0.46, "ωB97M-V": 0.45}, "vibrations": "calculated", "log10_rate_per_molecule_per_second": {"rev-vdW-DF2": [-12.5, -9.8], "HSE06-D3(BJ)": [-14.0, -11.0, -9.0], "ωB97M-V": [-13.4, -10.5, -8.6]}, "notes_on_the_results": {"doubts": ["The layer is crowded, in that its weakest molecule gains 0.4 eV less than a lone one in r²SCAN+rVV10. Any one molecule's loss can relieve that, so a fast loss may only thin the layer."]}}}}, "precursor_on_a_full_layer": {"SiO₂": {"note": "These take the layer as given, though r²SCAN+rVV10 doesn't show it to stay at 350 °C.", "cell": "1.45 nm², with 149 atoms in the slab and its layer, 1×1 k-points and a cutoff of 540 eV", "whole_molecule": {"held_by": "no bond or hydrogen bond, going by distances", "shortest_distances_Å": {"its Hf to an inhibitor's C": 2.93}, "height_of_its_Hf_above_the_undisturbed_layer's_highest_heavy_atom_Å": 0.3, "bader_charge_of_the_bound_molecule_e": -0.02, "binding_energy_eV": {"r²SCAN+rVV10": -0.53, "rev-vdW-DF2": -0.39, "optB88-vdW": -0.66, "HSE06-D3(BJ)": -0.67, "ωB97M-V": -0.62, "spread": "0.28 eV (53%)"}, "vibrations": "estimated", "desorption": {"log10_prefactor_per_second_at_250_C": 16.5, "log10_rate_constant_per_second": {"r²SCAN+rVV10": [11.5, 12.5, 13.1], "rev-vdW-DF2": ["at once", "at once", "at once"], "optB88-vdW": [10.0, 11.3, 12.1], "HSE06-D3(BJ)": [9.8, 11.1], "ωB97M-V": [10.4, 11.6, 12.4]}}}, "fastest_reaction_by_r²SCAN+rVV10_at_250_C": {"equation": "O–H* + HfCl₄ → O–HfCl₃* + HCl", "doubts": ["Some of these results are doubtful; see the notes after them."], "sort": "exchange of its Cl with the face's O–H", "lengths_at_its_top_Å": {"O–H, parting": 1.55, "H–Cl, forming": 1.36, "Hf–O, forming": 2.05}, "vibrations": "calculated and from the clean face and estimated", "log10_prefactor_per_second_at_250_C": 11.6, "notes_on_the_results": {"doubts": ["Its product is a lower form that another search met, perhaps at another place, and no path to that form was searched."]}}, "other_reactions": [{"equation": "O–[C₃H₉Si]* + HfCl₄ → O–HfCl₃* + [C₃H₉Si]Cl, where the inhibitor's group is in square brackets", "doubts": ["Some of these results are doubtful; see the notes after them."], "notes_on_the_results": {"doubts": ["Its saddle wasn't followed down to the reactants and the products.", "Its product is a lower form that another search met, perhaps at another place, and no path to that form was searched."]}}]}}, "precursor_on_a_layer_with_one_molecule_missing": {"SiO₂": {"note": "These take the layer as given, though r²SCAN+rVV10 doesn't show it to stay at 350 °C.", "cell": "1.45 nm², with 137 atoms in the slab and its layer, 1×1 k-points and a cutoff of 540 eV", "whole_molecule": {"held_by": "bonding of its Hf to the face's O", "shortest_distances_Å": {"its Hf to the face's O": 2.35}, "height_of_its_Hf_above_the_undisturbed_layer's_highest_heavy_atom_Å": -0.4, "bader_charge_of_the_bound_molecule_e": -0.06, "binding_energy_eV": {"r²SCAN+rVV10": -0.91, "rev-vdW-DF2": -0.67, "optB88-vdW": -0.95, "HSE06-D3(BJ)": -0.96, "ωB97M-V": -1.04, "spread": "0.37 eV (41%)"}, "vibrations": "estimated", "desorption": {"log10_prefactor_per_second_at_250_C": 17.4, "log10_rate_constant_per_second": {"r²SCAN+rVV10": [6.4, 8.5, 9.9], "rev-vdW-DF2": [9.2, 10.8, 11.9], "optB88-vdW": [5.9, 8.1, 9.6], "HSE06-D3(BJ)": [5.8, 8.0], "ωB97M-V": [4.8, 7.2, 8.8]}}}, "fastest_reaction_by_r²SCAN+rVV10_at_250_C": {"equation": "O–H* + HfCl₄ → O–HfCl₃* + HCl", "sort": "exchange of its Cl with the face's O–H", "lengths_at_its_top_Å": {"O–H, parting": 1.37, "H–Cl, forming": 1.45, "Hf–O, forming": 2.12}, "barrier_eV": {"r²SCAN+rVV10": 0.69, "rev-vdW-DF2": 0.6, "optB88-vdW": 0.62, "HSE06-D3(BJ)": 0.71, "ωB97M-V": 0.82, "spread": "0.22 eV (32%)"}, "top_eV": {"r²SCAN+rVV10": -0.22, "rev-vdW-DF2": -0.07, "optB88-vdW": -0.33, "HSE06-D3(BJ)": -0.25, "ωB97M-V": -0.23, "spread": "0.26 eV (118%)"}, "desorption_barrier_of_the_by_product_eV": {"r²SCAN+rVV10": 0.49, "rev-vdW-DF2": 0.39, "optB88-vdW": 0.46, "HSE06-D3(BJ)": 0.42, "ωB97M-V": 0.45, "spread": "0.10 eV (20%)"}, "vibrations": "calculated and from the clean face and estimated", "log10_prefactor_per_second_at_250_C": 13.1}, "log10_rate_of_the_fastest_reaction_per_site_per_second": {"r²SCAN+rVV10": [2.7, 2.1, 1.7], "rev-vdW-DF2": [1.0, 0.7, 0.6], "optB88-vdW": [3.8, 3.1, 2.6], "HSE06-D3(BJ)": [3.1, 2.5, 2.0], "ωB97M-V": [2.8, 2.2, 1.8], "spread": [2.8, 2.4, 2.0]}, "other_reactions": [{"equation": "O–[C₃H₉Si]* + HfCl₄ → O–HfCl₃* + [C₃H₉Si]Cl, where the inhibitor's group is in square brackets", "r²SCAN+rVV10": {"top_eV": 0.65}}]}}, "comparison": {"about": "These are calculated steps on ideal slabs, and no forecast of whether or where a film grows, even where the methods agree. A rule that we built on such steps called 22 of 50 published cases of selective deposition rightly (44%), where always saying “no selectivity” gets 25. What follows comes from the same states as the rates above. The precursor's uptake is how often an empty site gains it for at least a second. Where the bound molecule stays that long, every collision is assumed to count, less any that a calculated saddle before that state turns back. Otherwise it's the collisions times the chance of its likeliest reaction that leaves its central atom there. It has a range where a product can fall back or carry that atom off, or where the whole molecule, if it ignored its neighbours, would fill most sites but leaves within a second, as the further step that uses that state up takes a second or no time. Where r²SCAN+rVV10 has a by-product leave within that second, its calculated exit is the further step, and gives no range. By our own criterion the inhibitor stays where a lone molecule takes the layer's form within 100 s at 100 Pa, and then can't return to the gas within a second. A form that loses an H to a metal, or an acidic one to a bare metallic nitride's N or a metal's adsorbed O (whose hop to the metal is assumed), stays instead unless it's over 0.2 eV uphill in free energy, with that H adsorbed or gone as H₂ at 0.1 Pa, and always where we lack the H's energy. The layer is then taken to be complete, unless heat removes one of its molecules, or takes one over the top of a scission on a metal (other than a β hydrogen's), within a second, which may only thin it, and the precursor then has no rate. Nor has it where a form that wouldn't last crosses such a top, or loses one of two fragments other than H, sooner than it returns to the gas. Otherwise, where no form stays the surface is taken to be clean, though a few molecules may still break there, and where only another form does, whose layer wasn't calculated, the precursor has no rate. A layer is full by our own cut-off on what a further molecule gains, and a missing molecule's site is as it was before the inhibitor came. Further bonds, cross-links and reactions of a molecule's leftover ligands are left out, and only a few sorts of loss were searched. A form that has given off a by-product is assumed not to return, though on a hydroxylated oxide it might, by taking a neighbouring OH's proton.", "the_inhibitor's_fate": {"TiC(100)": {"r²SCAN+rVV10": ["reacts too slowly to stay", "reacts too slowly to stay", "doesn't stay"], "rev-vdW-DF2": ["reacts too slowly to stay", "reacts too slowly to stay", "doesn't stay"], "optB88-vdW": ["reacts too slowly to stay", "reacts too slowly to stay", "doesn't stay"]}, "SiO₂": {"r²SCAN+rVV10": ["stays", "stays", "is thinned by heat"], "rev-vdW-DF2": ["stays", "stays", "is thinned by heat"], "optB88-vdW": ["stays", "stays", "is thinned by heat"], "HSE06-D3(BJ)": ["stays", "stays", "is thinned by heat"], "ωB97M-V": ["stays", "stays", "is thinned by heat"]}}, "log10_of_the_precursor's_uptake_on_TiC(100)_over_that_on_SiO₂": {"without the inhibitor": {"r²SCAN+rVV10": [0.0, 0.0, 0.0], "rev-vdW-DF2": [0.1, 0.4, 1.0], "optB88-vdW": [0.0, 0.0, 0.1], "spread": [0.1, 0.4, 1.0]}}, "at_250_C": {"the inhibitor": "By r²SCAN+rVV10, on TiC(100) the inhibitor reacts too slowly to stay, and on SiO₂ it stays. On SiO₂ the inhibitor's own barrier is rough, as its top is no saddle. On SiO₂ heat removes a better-held molecule of the layer in very roughly 10^1 s (C₃H₉OSi* + H* → C₃H₁₀OSi, +2.2 eV), but that uses up the acidic H, and so only thins it. What that leaves can differ from the calculated gap. On SiO₂ one more molecule would still lower the free energy, by about 0.5 eV. On SiO₂ our full layer is denser than most measured trimethylsilyl layers on silica, so a real one may block far less.", "without the inhibitor": "By r²SCAN+rVV10, on TiC(100) the precursor binds by 2.8 eV and stays, and is assumed to be taken up at every collision, which is an upper limit, as any barrier on its way in is left out. On SiO₂ the precursor is taken up by reacting (O–H* + HfCl₄ → O–HfCl₃* + HCl), at about 10^4 s⁻¹. Its calculated uptake is within tenfold on the two by all 3 methods. It's over 1 s⁻¹ on both by all 3 methods."}}, "run_times": {"about": "Measured hours of all the calculations that this pair draws on, most of which other records share. A card is a GPU.", "programs": ["dft", "dft", "PET-MAD-S 1.6.0", "simple-dftd3 1.7"], "r²SCAN+rVV10": {"core_hours": 631.46}, "rev-vdW-DF2": {"core_hours": 64.81}, "optB88-vdW": {"core_hours": 56.69}, "HSE06-D3(BJ)": {"core_hours": 7.78, "card_hours": 0.2}, "ωB97M-V": {"core_hours": 23.59, "card_hours": 0.39}, "searches, and other runs": {"core_hours": 298.82, "card_hours": 0.14}}}